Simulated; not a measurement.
{"material": "amorphous Al₀.₉Ti₀.₁O₁.₁₃N₀.₂₈ on GaN", "family": "amorphous insulators on GaN and silicon carbide", "design": {"channel": "GaN", "host": "Al", "guest": "Ti", "share": 0.1, "nitrogen": 0.2}, "what": "one cell of amorphous Al₀.₉Ti₀.₁O₁.₁₃N₀.₂₈", "formula": "Al46Ti5N14O58", "method": "Quenched from the melt with the learned potential PET-MAD, which also gave the vibrations, and relaxed with its cell in r²SCAN (our DFT code). The gap with vibrations is from one snapshot, so its difference from the gap at rest is noisy. A gap is at Γ. It passes over one filled level for every 20 anions, and up to as many empty ones that are spread over fewer than ten atoms. The optical permittivity is from r²SCAN in VASP.", "check_against_measurements": {"summary": "Barriers for holes were compared with 18 photoemission values from three groups, mostly of simple oxides on GaN. A change of insulator within one group's values was 0.63 eV off, against 1.03 eV for predicting no change, but among the metal oxides alone it was hardly better than predicting no change. Barriers for electrons failed the same check (1.6 eV off, no better than no change), and oxynitrides, the interface's own dipole and the other properties are unchecked.", "properties": {"barrier for holes": {"bar": "missed, with an error in a change of 0.63 eV, where 0.5 was allowed and predicting no change gives 1.03", "least_change_taken_as_resolved": "0.65 eV"}}, "failed": {"barrier for electrons": "an error in a change of 1.63 eV, against a bar of 0.50 and 1.60 for predicting no change"}}, "known_limit": "Against 12 measured cases on GaN and SiC, ten of this method's conduction edges were within about 0.8 eV, as often high as low. MgO's was about 3 eV too low, and that of an oxide of Al and Ti 1.5 eV too high. So a change in the barrier for electrons between insulators was no better than predicting none.", "caveats": ["By our own rule, a cell is partly crystallised if its cations' strongest Bragg peak is over half a perfect crystal's. Glassy ones have 0.15 to 0.4 of it, and some lie between.", "The hybrid's gaps of these glasses can miss those of real films by about 2 eV either way. Silica's is 9.9 eV against a measured 8.9 (Afanas'ev and Stesmans, 2000), and MgO's barriers on GaN are 2.3 eV for holes and 0.1 for electrons, against a measured 1.2 and 2.8 (Supardan and colleagues, 2019)."], "quench_ps": 13.8, "partly_crystallised": false, "gap_ev": {"r2scan": 4.041, "hse06": 5.235, "dielectric_dependent_pbe0": 6.334, "dielectric_dependent_pbe0_with_vibrations": 5.985}, "cations": {"Al": {"anions_around": 4.283, "median_bond_angstrom": 1.826}, "Ti": {"anions_around": 5.4, "median_bond_angstrom": 1.926}}, "largest_force_left_ev_angstrom": 0.062, "structure_from_learned_potential": {"lattice_angstrom": [[11.285, 0.0, 0.0], [0.0, 11.285, 0.0], [0.0, 0.0, 11.285]], "sites_fractional": [["O", 0.2684, 0.2651, 0.5076], ["O", 0.6783, 0.1283, 0.3011], ["Al", 0.7692, 0.3826, 0.1748], ["N", 0.8436, 0.9085, 0.2361], ["Al", 0.1774, 0.7569, 0.8473], ["O", 0.406, 0.0416, 0.789], ["O", 0.9217, 0.1178, 0.3068], ["Al", 0.328, 0.9508, 0.672], ["Al", 0.3682, 0.7695, 0.5253], ["O", 0.7182, 0.5384, 0.6084], ["O", 0.2504, 0.3239, 0.118], ["O", 0.2158, 0.8044, 0.9951], ["Al", 0.4362, 0.3277, 0.7865], ["Al", 0.2311, 0.3537, 0.9625], ["O", 0.733, 0.531, 0.1229], ["Al", 0.0769, 0.0869, 0.6281], ["O", 0.4668, 0.5456, 0.1866], ["Ti", 0.7227, 0.4599, 0.4662], ["O", 0.4781, 0.0966, 0.2126], ["Al", 0.9434, 0.3075, 0.8017], ["O", 0.7354, 0.1392, 0.7216], ["O", 0.2188, 0.0669, 0.6923], ["O", 0.0203, 0.23, 0.6808], ["Al", 0.7917, 0.1949, 0.391], ["O", 0.9537, 0.588, 0.9475], ["O", 0.5383, 0.3916, 0.9012], ["Al", 0.528, 0.0077, 0.887], ["O", 0.4398, 0.8965, 0.9555], ["N", 0.8328, 0.2754, 0.918], ["N", 0.8314, 0.7537, 0.0499], ["O", 0.161, 0.605, 0.7998], ["Al", 0.2685, 0.1001, 0.8547], ["Al", 0.7272, 0.8434, 0.1402], ["O", 0.0345, 0.9398, 0.1098], ["O", 0.947, 0.6898, 0.6135], ["O", 0.5026, 0.4867, 0.5219], ["Al", 0.9042, 0.8308, 0.5849], ["Al", 0.1245, 0.8825, 0.4513], ["O", 0.657, 0.2994, 0.1116], ["N", 0.6114, 0.1349, 0.944], ["Al", 0.8081, 0.0266, 0.6435], ["O", 0.1682, 0.4542, 0.5854], ["Al", 0.8891, 0.7267, 0.9049], ["Ti", 0.4169, 0.3386, 0.4839], ["N", 0.9285, 0.4222, 0.1508], ["O", 0.6249, 0.7419, 0.2091], ["Al", 0.7774, 0.1124, 0.9173], ["O", 0.0229, 0.8011, 0.853], ["Al", 0.5319, 0.095, 0.3732], ["O", 0.0168, 0.3334, 0.4561], ["Al", 0.514, 0.8204, 0.2875], ["O", 0.5476, 0.6867, 0.7272], ["Al", 0.461, 0.5478, 0.3726], ["Al", 0.1831, 0.3843, 0.4144], ["O", 0.5968, 0.8828, 0.8137], ["O", 0.9895, 0.6711, 0.1918], ["O", 0.4378, 0.6762, 0.9436], ["N", 0.3811, 0.8485, 0.1879], ["O", 0.5046, 0.2796, 0.6578], ["Al", 0.3703, 0.7894, 0.0377], ["Al", 0.8538, 0.5834, 0.6717], ["O", 0.0912, 0.4936, 0.3361], ["O", 0.8026, 0.3362, 0.3197], ["O", 0.3433, 0.6403, 0.6045], ["O", 0.7272, 0.2922, 0.5181], ["Al", 0.1584, 0.9552, 0.0179], ["Al", 0.304, 0.7389, 0.2768], ["O", 0.0268, 0.1801, 0.0992], ["N", 0.2689, 0.0741, 0.037], ["N", 0.9647, 0.9723, 0.6646], ["Al", 0.0411, 0.509, 0.8481], ["Ti", 0.6357, 0.1082, 0.136], ["O", 0.5061, 0.2543, 0.398], ["Al", 0.251, 0.5415, 0.6825], ["Al", 0.5963, 0.9296, 0.5356], ["Al", 0.9235, 0.0583, 0.1611], ["N", 0.3857, 0.4818, 0.7591], ["O", 0.1627, 0.7688, 0.3434], ["O", 0.4596, 0.8763, 0.6001], ["O", 0.3166, 0.4806, 0.0044], ["Ti", 0.1786, 0.184, 0.1632], ["O", 0.6225, 0.5287, 0.3451], ["O", 0.5734, 0.9255, 0.3805], ["Al", 0.9626, 0.3136, 0.0336], ["Al", 0.6516, 0.2946, 0.9565], ["O", 0.3063, 0.8176, 0.7737], ["Al", 0.0327, 0.3755, 0.6027], ["Al", 0.6144, 0.5878, 0.2005], ["O", 0.6239, 0.9512, 0.1056], ["N", 0.9473, 0.4549, 0.7213], ["O", 0.2447, 0.6159, 0.1977], ["Al", 0.4328, 0.5217, 0.9128], ["O", 0.7928, 0.6891, 0.7882], ["N", 0.4247, 0.7123, 0.3834], ["O", 0.8012, 0.1045, 0.0801], ["O", 0.1185, 0.0436, 0.4777], ["N", 0.7378, 0.8724, 0.6074], ["O", 0.1179, 0.0164, 0.8796], ["O", 0.5888, 0.0835, 0.5347], ["O", 0.232, 0.05, 0.2569], ["Al", 0.6792, 0.7803, 0.73], ["Al", 0.4626, 0.7895, 0.828], ["Al", 0.3243, 0.4719, 0.1781], ["Al", 0.9873, 0.9524, 0.8219], ["N", 0.3367, 0.4391, 0.3555], ["O", 0.3804, 0.0566, 0.4332], ["O", 0.85, 0.9831, 0.8777], ["O", 0.3105, 0.2586, 0.86], ["N", 0.0736, 0.3618, 0.9149], ["O", 0.8611, 0.5194, 0.4232], ["O", 0.8213, 0.0695, 0.4912], ["Al", 0.3586, 0.0128, 0.1633], ["Al", 0.8881, 0.5823, 0.0959], ["O", 0.1737, 0.2525, 0.3117], ["Ti", 0.245, 0.127, 0.4109], ["Al", 0.4808, 0.5666, 0.6532], ["Al", 0.9486, 0.4171, 0.3339], ["Al", 0.88, 0.9804, 0.3743], ["Al", 0.637, 0.206, 0.6164], ["Al", 0.109, 0.6301, 0.2762], ["Al", 0.9449, 0.8163, 0.153], ["O", 0.2426, 0.8607, 0.5497], ["O", 0.9686, 0.8684, 0.4453]]}, "structure_after_r2scan": {"lattice_angstrom": [[11.172, -0.071, -0.062], [-0.071, 11.141, -0.267], [-0.062, -0.267, 11.563]], "sites_fractional": [["O", 0.2669, 0.266, 0.5044], ["O", 0.6826, 0.1284, 0.3046], ["Al", 0.7736, 0.3799, 0.171], ["N", 0.8506, 0.9101, 0.2344], ["Al", 0.1727, 0.7507, 0.8483], ["O", 0.4037, 0.0361, 0.7971], ["O", 0.9327, 0.1194, 0.3105], ["Al", 0.3233, 0.9445, 0.68], ["Al", 0.3619, 0.7636, 0.5278], ["O", 0.7226, 0.546, 0.5973], ["O", 0.2552, 0.3262, 0.1215], ["O", 0.2161, 0.8003, 0.9934], ["Al", 0.4368, 0.3263, 0.7831], ["Al", 0.2384, 0.3551, 0.9678], ["O", 0.733, 0.5286, 0.1257], ["Al", 0.0781, 0.0844, 0.6284], ["O", 0.4686, 0.5444, 0.1979], ["Ti", 0.731, 0.4693, 0.4562], ["O", 0.4797, 0.0977, 0.218], ["Al", 0.881, 0.2839, 0.7656], ["O", 0.7649, 0.1784, 0.6992], ["O", 0.2185, 0.0668, 0.6963], ["O", 0.0095, 0.2251, 0.6703], ["Al", 0.8043, 0.1995, 0.3885], ["O", 0.9433, 0.5793, 0.9416], ["O", 0.5422, 0.3918, 0.8978], ["Al", 0.5258, 0.0065, 0.8935], ["O", 0.4398, 0.8962, 0.9614], ["N", 0.8283, 0.2753, 0.9198], ["N", 0.8286, 0.7504, 0.0491], ["O", 0.1517, 0.5967, 0.8006], ["Al", 0.2675, 0.1003, 0.8579], ["Al", 0.7281, 0.8427, 0.1429], ["O", 0.0358, 0.9395, 0.1052], ["O", 0.9471, 0.6893, 0.6168], ["O", 0.5014, 0.4918, 0.5203], ["Al", 0.8997, 0.8283, 0.5849], ["Al", 0.1202, 0.875, 0.4577], ["O", 0.6515, 0.2997, 0.113], ["N", 0.6158, 0.1316, 0.9489], ["Al", 0.8112, 0.0366, 0.6324], ["O", 0.1605, 0.4506, 0.5864], ["Al", 0.8851, 0.7221, 0.9065], ["Ti", 0.4134, 0.3441, 0.4768], ["N", 0.9318, 0.4215, 0.1469], ["O", 0.6267, 0.7442, 0.2134], ["Al", 0.7827, 0.1115, 0.9439], ["O", 0.0184, 0.7995, 0.8553], ["Al", 0.5358, 0.0962, 0.3764], ["O", 0.0082, 0.3361, 0.4524], ["Al", 0.5133, 0.8194, 0.2917], ["O", 0.5448, 0.6876, 0.7253], ["Al", 0.4625, 0.5499, 0.3728], ["Al", 0.1781, 0.3843, 0.4173], ["O", 0.5954, 0.8836, 0.8175], ["O", 0.9923, 0.6704, 0.1841], ["O", 0.444, 0.6759, 0.9434], ["N", 0.3827, 0.8455, 0.1892], ["O", 0.5132, 0.2879, 0.6586], ["Al", 0.3718, 0.787, 0.0384], ["Al", 0.8537, 0.584, 0.6749], ["O", 0.0937, 0.4954, 0.3392], ["O", 0.805, 0.3369, 0.3123], ["O", 0.3361, 0.6347, 0.6043], ["O", 0.7377, 0.3024, 0.508], ["Al", 0.1592, 0.9541, 0.015], ["Al", 0.3022, 0.7396, 0.2764], ["O", 0.0294, 0.1807, 0.0973], ["N", 0.2721, 0.0748, 0.041], ["N", 0.9629, 0.9714, 0.6657], ["Al", 0.0332, 0.4901, 0.8485], ["Ti", 0.6344, 0.1123, 0.1444], ["O", 0.5166, 0.2574, 0.4058], ["Al", 0.2451, 0.5386, 0.6861], ["Al", 0.5914, 0.9319, 0.5376], ["Al", 0.9297, 0.0585, 0.1664], ["N", 0.383, 0.4812, 0.7597], ["O", 0.1611, 0.7698, 0.3428], ["O", 0.4545, 0.8787, 0.5997], ["O", 0.3303, 0.48, 0.0104], ["Ti", 0.1811, 0.1855, 0.1616], ["O", 0.6249, 0.5383, 0.3487], ["O", 0.5741, 0.9285, 0.3845], ["Al", 0.9694, 0.3146, 0.0236], ["Al", 0.6498, 0.2942, 0.9595], ["O", 0.3035, 0.8113, 0.7768], ["Al", 0.0242, 0.369, 0.6014], ["Al", 0.6181, 0.5876, 0.206], ["O", 0.6294, 0.9535, 0.1064], ["N", 0.9302, 0.4426, 0.7196], ["O", 0.2429, 0.6111, 0.199], ["Al", 0.4365, 0.52, 0.912], ["O", 0.7893, 0.6928, 0.7864], ["N", 0.4211, 0.7151, 0.3852], ["O", 0.8057, 0.1136, 0.0958], ["O", 0.1185, 0.0383, 0.4794], ["N", 0.7337, 0.8779, 0.609], ["O", 0.1217, 0.0125, 0.8798], ["O", 0.5963, 0.0877, 0.5395], ["O", 0.2299, 0.0485, 0.2525], ["Al", 0.6769, 0.7849, 0.7281], ["Al", 0.4617, 0.7872, 0.8322], ["Al", 0.3268, 0.47, 0.1795], ["Al", 0.9863, 0.9513, 0.8198], ["N", 0.3373, 0.4356, 0.3561], ["O", 0.3803, 0.0603, 0.4269], ["O", 0.853, 0.9908, 0.8804], ["O", 0.3175, 0.2576, 0.864], ["N", 0.0852, 0.363, 0.9236], ["O", 0.8647, 0.533, 0.4075], ["O", 0.8285, 0.0727, 0.4861], ["Al", 0.3586, 0.0115, 0.1648], ["Al", 0.8874, 0.5783, 0.0907], ["O", 0.1721, 0.2513, 0.3123], ["Ti", 0.2406, 0.1241, 0.4053], ["Al", 0.4739, 0.5645, 0.6539], ["Al", 0.9503, 0.4195, 0.3277], ["Al", 0.8887, 0.9797, 0.3734], ["Al", 0.6432, 0.2249, 0.6023], ["Al", 0.1059, 0.6274, 0.2728], ["Al", 0.9475, 0.8151, 0.1477], ["O", 0.2349, 0.8534, 0.5577], ["O", 0.9626, 0.8616, 0.4478]]}, "run_times": ["r²SCAN and HSE06 on the channel's crystal in our DFT code (4 atoms): 11 s on 16 vCPUs (Intel Xeon).", "melt, quench and vibrations of the glass with PET-MAD, 6 runs (123 atoms): 1,137 to 3,068 s each on 4 vCPUs (AMD EPYC, Intel Xeon).", "r²SCAN relaxation of the glass in our DFT code, 6 runs (123 atoms): 226 to 616 s each on 16 vCPUs (Intel Xeon).", "levels of the glass in our DFT code, once with HSE06 and twice with dielectric-dependent PBE0, 6 runs (123 atoms): 211 to 908 s each on 16 vCPUs (Intel Xeon).", "melt and quench of the insulator on the channel with PET-MAD, 10 runs (306 atoms): 1,052 to 1,676 s each on 16 vCPUs (AMD EPYC, Intel Xeon).", "r²SCAN relaxation of the stack in our DFT code, 10 runs (396 atoms): 310 to 916 s each on 16 vCPUs (AMD EPYC, Intel Xeon)."]}